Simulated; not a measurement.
{"material": "amorphous Si₀.₆B₀.₄O₁.₈ on 4H-SiC", "family": "amorphous insulators on GaN and silicon carbide", "design": {"channel": "4H-SiC", "host": "Si", "guest": "B", "share": 0.4, "nitrogen": 0}, "what": "one periodic stack of amorphous Si₀.₆B₀.₄O₁.₈ and 4H-SiC(0001), with two interfaces", "formula": "B16C120H24O84Si144", "method": "Quenched from the melt with the learned potential PET-MAD, and partly relaxed in r²SCAN with the channel's inner planes held. The barriers use this stack's line-up, HSE06 edges for the channel, and dielectric-dependent PBE0 edges for the vibrating glass. The channel is two mirrored halves, whose backs are capped with hydrogen and face each other across a gap.", "check_against_measurements": {"summary": "Barriers for holes were compared with 18 photoemission values from three groups, mostly of simple oxides on GaN. A change of insulator within one group's values was 0.63 eV off, against 1.03 eV for predicting no change, but among the metal oxides alone it was hardly better than predicting no change. Barriers for electrons failed the same check (1.6 eV off, no better than no change), and oxynitrides, the interface's own dipole and the other properties are unchecked.", "properties": {"barrier for holes": {"bar": "missed, with an error in a change of 0.63 eV, where 0.5 was allowed and predicting no change gives 1.03", "least_change_taken_as_resolved": "0.65 eV"}}, "failed": {"barrier for electrons": "an error in a change of 1.63 eV, against a bar of 0.50 and 1.60 for predicting no change"}}, "known_limit": "Against 12 measured cases on GaN and SiC, ten of this method's conduction edges were within about 0.8 eV, as often high as low. MgO's was about 3 eV too low, and that of an oxide of Al and Ti 1.5 eV too high. So a change in the barrier for electrons between insulators was no better than predicting none.", "caveats": ["By our own rule, a cell is partly crystallised if its cations' strongest Bragg peak is over half a perfect crystal's. Glassy ones have 0.15 to 0.4 of it, and some lie between.", "The hybrid's gaps of these glasses can miss those of real films by about 2 eV either way. Silica's is 9.9 eV against a measured 8.9 (Afanas'ev and Stesmans, 2000), and MgO's barriers on GaN are 2.3 eV for holes and 0.1 for electrons, against a measured 1.2 and 2.8 (Supardan and colleagues, 2019)."], "against_photoemission": "This very pair wasn't compared. In the check's SiO₂ on 4H-SiC, the insulator's conduction edge over the channel's valence edge is 0.13 eV above one group's measured value, and the barrier for holes is 0.88 eV above one group's measured value. This design may miss by another amount.", "quench_ps": 13.8, "partly_crystallised": false, "strongest_bragg_peak_of_the_cations": 0.31, "barriers_ev": {"electrons": 3.418, "holes": 3.838}, "r2scan_gap_at_one_k_point_ev": 3.002, "largest_force_left_ev_angstrom": 0.09, "structure_from_learned_potential": {"lattice_angstrom": [[9.228, 5.328, 0.0], [-9.228, 5.328, 0.0], [0.0, 0.0, 45.221]], "sites_fractional": [["Si", 0.0013, 0.5035, 0.6058], ["Si", 0.1635, 0.8331, 0.6035], ["Si", 0.998, 0.0018, 0.6074], ["Si", 0.1726, 0.3399, 0.608], ["Si", 0.3268, 0.6647, 0.6049], ["Si", 0.3336, 0.1629, 0.6067], ["Si", 0.5012, 0.4994, 0.6027], ["Si", 0.6569, 0.8198, 0.6063], ["Si", 0.4989, 0.9975, 0.6054], ["Si", 0.666, 0.3368, 0.6058], ["Si", 0.8299, 0.6637, 0.6056], ["Si", 0.8235, 0.1639, 0.6085], ["C", 0.1641, 0.6668, 0.5906], ["C", 0.3331, 0.9988, 0.5916], ["C", 0.1671, 0.1687, 0.594], ["C", 0.333, 0.5012, 0.5912], ["C", 0.4967, 0.83, 0.592], ["C", 0.4972, 0.3301, 0.5919], ["C", 0.6675, 0.6648, 0.5901], ["C", 0.8264, 0.9962, 0.5947], ["C", 0.6638, 0.1681, 0.5922], ["C", 0.8339, 0.5001, 0.5917], ["C", 0.9955, 0.8343, 0.5924], ["C", 0.9983, 0.3311, 0.5949], ["Si", 0.1662, 0.6666, 0.5496], ["Si", 0.3337, 0.0001, 0.5501], ["Si", 0.1669, 0.1674, 0.5512], ["Si", 0.3328, 0.5, 0.5499], ["Si", 0.4994, 0.8326, 0.5503], ["Si", 0.4993, 0.3321, 0.5501], ["Si", 0.6673, 0.6669, 0.5494], ["Si", 0.8318, 0.9992, 0.5514], ["Si", 0.6665, 0.1672, 0.5505], ["Si", 0.8336, 0.5, 0.5502], ["Si", 0.9985, 0.8336, 0.5504], ["Si", 0.9994, 0.3324, 0.5514], ["C", 0.1667, 0.5, 0.5365], ["C", 0.3333, 0.8333, 0.5365], ["C", 0.1667, 1.0, 0.5365], ["C", 0.3333, 0.3333, 0.5365], ["C", 0.5, 0.6667, 0.5365], ["C", 0.5, 0.1667, 0.5365], ["C", 0.6667, 0.5, 0.5365], ["C", 0.8333, 0.8333, 0.5365], ["C", 0.6667, 1.0, 0.5365], ["C", 0.8333, 0.3333, 0.5365], ["C", 0.0, 0.6667, 0.5365], ["C", 0.0, 0.1667, 0.5365], ["Si", 0.1667, 0.5, 0.4946], ["Si", 0.3333, 0.8333, 0.4946], ["Si", 0.1667, 1.0, 0.4946], ["Si", 0.3333, 0.3333, 0.4946], ["Si", 0.5, 0.6667, 0.4946], ["Si", 0.5, 0.1667, 0.4946], ["Si", 0.6667, 0.5, 0.4946], ["Si", 0.8333, 0.8333, 0.4946], ["Si", 0.6667, 1.0, 0.4946], ["Si", 0.8333, 0.3333, 0.4946], ["Si", 0.0, 0.6667, 0.4946], ["Si", 0.0, 0.1667, 0.4946], ["C", 0.1667, 0.6667, 0.4807], ["C", 0.3333, 0.0, 0.4807], ["C", 0.1667, 0.1667, 0.4807], ["C", 0.3333, 0.5, 0.4807], ["C", 0.5, 0.8333, 0.4807], ["C", 0.5, 0.3333, 0.4807], ["C", 0.6667, 0.6667, 0.4807], ["C", 0.8333, 0.0, 0.4807], ["C", 0.6667, 0.1667, 0.4807], ["C", 0.8333, 0.5, 0.4807], ["C", 0.0, 0.8333, 0.4807], ["C", 0.0, 0.3333, 0.4807], ["Si", 0.1667, 0.6667, 0.439], ["Si", 0.3333, 0.0, 0.439], ["Si", 0.1667, 0.1667, 0.439], ["Si", 0.3333, 0.5, 0.439], ["Si", 0.5, 0.8333, 0.439], ["Si", 0.5, 0.3333, 0.439], ["Si", 0.6667, 0.6667, 0.439], ["Si", 0.8333, 0.0, 0.439], ["Si", 0.6667, 0.1667, 0.439], ["Si", 0.8333, 0.5, 0.439], ["Si", 0.0, 0.8333, 0.439], ["Si", 0.0, 0.3333, 0.439], ["C", 1.0, 0.5, 0.4252], ["C", 0.1667, 0.8333, 0.4252], ["C", 0.0, 0.0, 0.4252], ["C", 0.1667, 0.3333, 0.4252], ["C", 0.3333, 0.6667, 0.4252], ["C", 0.3333, 0.1667, 0.4252], ["C", 0.5, 0.5, 0.4252], ["C", 0.6667, 0.8333, 0.4252], ["C", 0.5, 1.0, 0.4252], ["C", 0.6667, 0.3333, 0.4252], ["C", 0.8333, 0.6667, 0.4252], ["C", 0.8333, 0.1667, 0.4252], ["Si", 1.0, 0.5, 0.3833], ["Si", 0.1667, 0.8333, 0.3833], ["Si", 0.0, 0.0, 0.3833], ["Si", 0.1667, 0.3333, 0.3833], ["Si", 0.3333, 0.6667, 0.3833], ["Si", 0.3333, 0.1667, 0.3833], ["Si", 0.5, 0.5, 0.3833], ["Si", 0.6667, 0.8333, 0.3833], ["Si", 0.5, 1.0, 0.3833], ["Si", 0.6667, 0.3333, 0.3833], ["Si", 0.8333, 0.6667, 0.3833], ["Si", 0.8333, 0.1667, 0.3833], ["C", 0.1667, 0.6667, 0.3693], ["C", 0.3333, 0.0, 0.3693], ["C", 0.1667, 0.1667, 0.3693], ["C", 0.3333, 0.5, 0.3693], ["C", 0.5, 0.8333, 0.3693], ["C", 0.5, 0.3333, 0.3693], ["C", 0.6667, 0.6667, 0.3693], ["C", 0.8333, 0.0, 0.3693], ["C", 0.6667, 0.1667, 0.3693], ["C", 0.8333, 0.5, 0.3693], ["C", 0.0, 0.8333, 0.3693], ["C", 0.0, 0.3333, 0.3693], ["H", 0.1667, 0.6667, 0.3457], ["H", 0.3333, 0.0, 0.3457], ["H", 0.1667, 0.1667, 0.3457], ["H", 0.3333, 0.5, 0.3457], ["H", 0.5, 0.8333, 0.3457], ["H", 0.5, 0.3333, 0.3457], ["H", 0.6667, 0.6667, 0.3457], ["H", 0.8333, 0.0, 0.3457], ["H", 0.6667, 0.1667, 0.3457], ["H", 0.8333, 0.5, 0.3457], ["H", 0.0, 0.8333, 0.3457], ["H", 0.0, 0.3333, 0.3457], ["Si", 0.0064, 0.512, 0.999], ["Si", 0.1714, 0.8434, 0.9994], ["Si", 0.9977, 0.0043, 0.0014], ["Si", 0.1612, 0.3349, 0.9994], ["Si", 0.3343, 0.6807, 0.9987], ["Si", 0.3323, 0.1794, 0.998], ["Si", 0.5012, 0.5082, 0.0015], ["Si", 0.6648, 0.8353, 0.0004], ["Si", 0.5004, 0.0076, 0.0003], ["Si", 0.6619, 0.3433, 0.9998], ["Si", 0.8333, 0.6677, 0.0017], ["Si", 0.8326, 0.1719, 0.0008], ["C", 0.1689, 0.6761, 0.0142], ["C", 0.3346, 0.0114, 0.0133], ["C", 0.1658, 0.172, 0.0141], ["C", 0.3299, 0.5067, 0.0115], ["C", 0.5008, 0.8399, 0.0142], ["C", 0.4966, 0.3391, 0.0146], ["C", 0.6684, 0.6717, 0.015], ["C", 0.8304, 0.0031, 0.0147], ["C", 0.6662, 0.175, 0.0124], ["C", 0.8348, 0.5018, 0.0141], ["C", 0.0013, 0.8378, 0.0129], ["C", 0.9998, 0.3409, 0.0136], ["Si", 0.1673, 0.6683, 0.0556], ["Si", 0.3334, 0.0024, 0.0553], ["Si", 0.1671, 0.1678, 0.0557], ["Si", 0.3321, 0.5012, 0.055], ["Si", 0.4999, 0.8342, 0.0557], ["Si", 0.499, 0.3337, 0.0559], ["Si", 0.6671, 0.6676, 0.0562], ["Si", 0.8326, 0.0003, 0.056], ["Si", 0.6665, 0.1682, 0.0553], ["Si", 0.8338, 0.4996, 0.0557], ["Si", 0.0007, 0.8341, 0.0555], ["Si", 0.0002, 0.3349, 0.0555], ["C", 0.1667, 0.5, 0.0695], ["C", 0.3333, 0.8333, 0.0695], ["C", 0.1667, 1.0, 0.0695], ["C", 0.3333, 0.3333, 0.0695], ["C", 0.5, 0.6667, 0.0695], ["C", 0.5, 0.1667, 0.0695], ["C", 0.6667, 0.5, 0.0695], ["C", 0.8333, 0.8333, 0.0695], ["C", 0.6667, 1.0, 0.0695], ["C", 0.8333, 0.3333, 0.0695], ["C", 0.0, 0.6667, 0.0695], ["C", 0.0, 0.1667, 0.0695], ["Si", 0.1667, 0.5, 0.1114], ["Si", 0.3333, 0.8333, 0.1114], ["Si", 0.1667, 1.0, 0.1114], ["Si", 0.3333, 0.3333, 0.1114], ["Si", 0.5, 0.6667, 0.1114], ["Si", 0.5, 0.1667, 0.1114], ["Si", 0.6667, 0.5, 0.1114], ["Si", 0.8333, 0.8333, 0.1114], ["Si", 0.6667, 1.0, 0.1114], ["Si", 0.8333, 0.3333, 0.1114], ["Si", 0.0, 0.6667, 0.1114], ["Si", 0.0, 0.1667, 0.1114], ["C", 0.1667, 0.6667, 0.1253], ["C", 0.3333, 0.0, 0.1253], ["C", 0.1667, 0.1667, 0.1253], ["C", 0.3333, 0.5, 0.1253], ["C", 0.5, 0.8333, 0.1253], ["C", 0.5, 0.3333, 0.1253], ["C", 0.6667, 0.6667, 0.1253], ["C", 0.8333, 0.0, 0.1253], ["C", 0.6667, 0.1667, 0.1253], ["C", 0.8333, 0.5, 0.1253], ["C", 0.0, 0.8333, 0.1253], ["C", 0.0, 0.3333, 0.1253], ["Si", 0.1667, 0.6667, 0.167], ["Si", 0.3333, 0.0, 0.167], ["Si", 0.1667, 0.1667, 0.167], ["Si", 0.3333, 0.5, 0.167], ["Si", 0.5, 0.8333, 0.167], ["Si", 0.5, 0.3333, 0.167], ["Si", 0.6667, 0.6667, 0.167], ["Si", 0.8333, 0.0, 0.167], ["Si", 0.6667, 0.1667, 0.167], ["Si", 0.8333, 0.5, 0.167], ["Si", 0.0, 0.8333, 0.167], ["Si", 0.0, 0.3333, 0.167], ["C", 1.0, 0.5, 0.1808], ["C", 0.1667, 0.8333, 0.1808], ["C", 0.0, 0.0, 0.1808], ["C", 0.1667, 0.3333, 0.1808], ["C", 0.3333, 0.6667, 0.1808], ["C", 0.3333, 0.1667, 0.1808], ["C", 0.5, 0.5, 0.1808], ["C", 0.6667, 0.8333, 0.1808], ["C", 0.5, 1.0, 0.1808], ["C", 0.6667, 0.3333, 0.1808], ["C", 0.8333, 0.6667, 0.1808], ["C", 0.8333, 0.1667, 0.1808], ["Si", 1.0, 0.5, 0.2227], ["Si", 0.1667, 0.8333, 0.2227], ["Si", 0.0, 0.0, 0.2227], ["Si", 0.1667, 0.3333, 0.2227], ["Si", 0.3333, 0.6667, 0.2227], ["Si", 0.3333, 0.1667, 0.2227], ["Si", 0.5, 0.5, 0.2227], ["Si", 0.6667, 0.8333, 0.2227], ["Si", 0.5, 1.0, 0.2227], ["Si", 0.6667, 0.3333, 0.2227], ["Si", 0.8333, 0.6667, 0.2227], ["Si", 0.8333, 0.1667, 0.2227], ["C", 0.1667, 0.6667, 0.2367], ["C", 0.3333, 0.0, 0.2367], ["C", 0.1667, 0.1667, 0.2367], ["C", 0.3333, 0.5, 0.2367], ["C", 0.5, 0.8333, 0.2367], ["C", 0.5, 0.3333, 0.2367], ["C", 0.6667, 0.6667, 0.2367], ["C", 0.8333, 0.0, 0.2367], ["C", 0.6667, 0.1667, 0.2367], ["C", 0.8333, 0.5, 0.2367], ["C", 0.0, 0.8333, 0.2367], ["C", 0.0, 0.3333, 0.2367], ["H", 0.1667, 0.6667, 0.2603], ["H", 0.3333, 0.0, 0.2603], ["H", 0.1667, 0.1667, 0.2603], ["H", 0.3333, 0.5, 0.2603], ["H", 0.5, 0.8333, 0.2603], ["H", 0.5, 0.3333, 0.2603], ["H", 0.6667, 0.6667, 0.2603], ["H", 0.8333, 0.0, 0.2603], ["H", 0.6667, 0.1667, 0.2603], ["H", 0.8333, 0.5, 0.2603], ["H", 0.0, 0.8333, 0.2603], ["H", 0.0, 0.3333, 0.2603], ["O", 0.7892, 0.1549, 0.6444], ["O", 0.5552, 0.5476, 0.7444], ["O", 0.4332, 0.2108, 0.7242], ["Si", 0.098, 0.4364, 0.7259], ["O", 0.5079, 0.657, 0.9253], ["O", 0.6966, 0.7936, 0.849], ["Si", 0.7415, 0.4989, 0.6636], ["B", 0.7904, 0.4179, 0.8608], ["O", 0.0082, 0.5163, 0.7329], ["Si", 0.6415, 0.0657, 0.665], ["Si", 0.6917, 0.8862, 0.7141], ["O", 0.8302, 0.646, 0.9663], ["B", 0.6169, 0.7888, 0.9356], ["B", 0.4785, 0.8895, 0.7447], ["O", 0.3396, 0.7169, 0.9627], ["O", 0.815, 0.4776, 0.8331], ["O", 0.2793, 0.7646, 0.863], ["B", 0.3192, 0.2537, 0.9339], ["Si", 0.5417, 0.5179, 0.7796], ["Si", 0.7275, 0.384, 0.8045], ["O", 0.3422, 0.1497, 0.6426], ["O", 0.8507, 0.4235, 0.7798], ["O", 0.6007, 0.6596, 0.8005], ["B", 0.4635, 0.5271, 0.9387], ["O", 0.9086, 0.858, 0.9016], ["Si", 0.2257, 0.3381, 0.7715], ["O", 0.3606, 0.8903, 0.9138], ["O", 0.1075, 0.2542, 0.7976], ["O", 0.6204, 0.7693, 0.6415], ["O", 0.1985, 0.8556, 0.9632], ["O", 0.2432, 0.2377, 0.7464], ["Si", 0.2607, 0.1481, 0.876], ["O", 0.1757, 0.4876, 0.6936], ["B", 0.9313, 0.1346, 0.7139], ["O", 0.3828, 0.3974, 0.9249], ["O", 0.0022, 0.0109, 0.6433], ["O", 0.1297, 0.4867, 0.855], ["O", 0.4431, 0.5988, 0.6773], ["O", 0.6289, 0.2176, 0.8159], ["O", 0.1218, 0.7021, 0.6813], ["O", 0.4163, 0.9496, 0.8085], ["O", 0.5085, 0.9915, 0.6412], ["O", 0.7403, 0.611, 0.9166], ["O", 0.6394, 0.3664, 0.9645], ["O", 0.5848, 0.5167, 0.8502], ["Si", 0.0901, 0.1208, 0.8185], ["Si", 0.8473, 0.4634, 0.7452], ["B", 0.551, 0.391, 0.8639], ["O", 0.9814, 0.2663, 0.7256], ["O", 0.6555, 0.8223, 0.9647], ["O", 0.8483, 0.167, 0.9648], ["Si", 0.5583, 0.0527, 0.8278], ["O", 0.0184, 0.5233, 0.6415], ["B", 0.2723, 0.077, 0.6677], ["O", 0.2803, 0.9623, 0.6803], ["O", 0.1318, 0.3059, 0.9631], ["O", 0.7138, 0.3164, 0.732], ["O", 0.1801, 0.1129, 0.6815], ["O", 0.24, 0.6614, 0.809], ["O", 0.5532, 0.824, 0.7357], ["O", 0.5146, 0.5114, 0.6386], ["B", 0.0103, 0.5807, 0.6682], ["Si", 0.8502, 0.9744, 0.9009], ["O", 0.2011, 0.3714, 0.6442], ["O", 0.1446, 0.1526, 0.853], ["Si", 0.9993, 0.5549, 0.9287], ["O", 0.1533, 0.8357, 0.7881], ["O", 0.1836, 0.0628, 0.8013], ["O", 0.4884, 0.9992, 0.9641], ["O", 0.3041, 0.6493, 0.6408], ["B", 0.1906, 0.8319, 0.6674], ["O", 0.5307, 0.0342, 0.7397], ["Si", 0.2674, 0.6342, 0.8429], ["O", 0.617, 0.4258, 0.7891], ["Si", 0.2899, 0.8095, 0.7911], ["O", 0.256, 0.0249, 0.7539], ["O", 0.1533, 0.835, 0.6387], ["O", 0.4127, 0.2844, 0.8667], ["Si", 0.6852, 0.5995, 0.7205], ["O", 0.8791, 0.5114, 0.6817], ["O", 0.5154, 0.5255, 0.9661], ["B", 0.311, 0.1593, 0.7415], ["O", 0.8315, 0.0196, 0.7298], ["O", 0.0959, 0.5212, 0.9059], ["O", 0.6794, 0.0066, 0.8222], ["O", 0.33, 0.2041, 0.9618], ["O", 0.3527, 0.8034, 0.7592], ["Si", 0.3449, 0.8643, 0.9488], ["O", 0.9644, 0.1259, 0.9172], ["Si", 0.9862, 0.1576, 0.9516], ["Si", 0.5669, 0.1775, 0.7211], ["O", 0.2423, 0.1564, 0.9119], ["O", 0.2034, 0.456, 0.7531], ["O", 0.8152, 0.5948, 0.7382], ["O", 0.6902, 0.8952, 0.9154], ["O", 0.6412, 0.501, 0.6902], ["O", 0.9929, 0.019, 0.9655], ["O", 0.844, 0.0425, 0.8697], ["O", 0.9629, 0.1152, 0.6856], ["Si", 0.5682, 0.6452, 0.836], ["O", 0.413, 0.6254, 0.8445], ["O", 0.6548, 0.9474, 0.6846], ["O", 0.2548, 0.9942, 0.8724], ["O", 0.8301, 0.4353, 0.9287], ["O", 0.9205, 0.9992, 0.8178], ["O", 0.6592, 0.3679, 0.8742], ["Si", 0.743, 0.5065, 0.9437], ["O", 0.6697, 0.3582, 0.6418], ["O", 0.0386, 0.542, 0.9633], ["O", 0.9995, 0.7026, 0.9165], ["O", 0.5101, 0.027, 0.8627], ["O", 0.8136, 0.6439, 0.6419], ["O", 0.6018, 0.1604, 0.6868], ["B", 0.0401, 0.4693, 0.8779], ["Si", 0.3533, 0.9209, 0.8785], ["B", 0.0496, 0.0821, 0.67], ["O", 0.7299, 0.7594, 0.7083], ["B", 0.5346, 0.6336, 0.6535], ["O", 0.8938, 0.4012, 0.8747], ["Si", 0.2755, 0.5207, 0.6649], ["B", 0.1916, 0.9748, 0.7808], ["O", 0.3751, 0.4233, 0.7892], ["Si", 0.7837, 0.9604, 0.8387], ["B", 0.8834, 0.7258, 0.9115]]}, "structure_after_r2scan": {"lattice_angstrom": [[9.228, 5.328, 0.0], [-9.228, 5.328, 0.0], [0.0, 0.0, 45.221]], "sites_fractional": [["Si", 0.0022, 0.4996, 0.6059], ["Si", 0.1637, 0.8296, 0.604], ["Si", 0.9994, 0.9984, 0.6069], ["Si", 0.1739, 0.3361, 0.6079], ["Si", 0.3279, 0.6609, 0.605], ["Si", 0.335, 0.16, 0.6068], ["Si", 0.5021, 0.4965, 0.6027], ["Si", 0.6589, 0.8175, 0.6058], ["Si", 0.5005, 0.9935, 0.6057], ["Si", 0.6673, 0.3329, 0.6059], ["Si", 0.8305, 0.6597, 0.6058], ["Si", 0.8251, 0.1595, 0.6085], ["C", 0.1651, 0.6642, 0.5909], ["C", 0.3339, 0.9953, 0.5921], ["C", 0.1685, 0.1658, 0.5939], ["C", 0.3341, 0.4981, 0.5911], ["C", 0.4974, 0.8268, 0.5919], ["C", 0.4985, 0.3273, 0.5921], ["C", 0.6687, 0.6619, 0.59], ["C", 0.8283, 0.9936, 0.5943], ["C", 0.6649, 0.1647, 0.5926], ["C", 0.8349, 0.4968, 0.5918], ["C", 0.9963, 0.8309, 0.5924], ["C", 0.9992, 0.3279, 0.595], ["Si", 0.1664, 0.6663, 0.5498], ["Si", 0.3338, 0.9994, 0.5503], ["Si", 0.1673, 0.167, 0.5511], ["Si", 0.3331, 0.4996, 0.5499], ["Si", 0.4993, 0.8319, 0.5503], ["Si", 0.4994, 0.3316, 0.5502], ["Si", 0.6677, 0.6665, 0.5494], ["Si", 0.832, 0.9986, 0.5513], ["Si", 0.6665, 0.1666, 0.5507], ["Si", 0.8338, 0.4995, 0.5503], ["Si", 0.9984, 0.8326, 0.5505], ["Si", 0.9995, 0.3317, 0.5515], ["C", 0.1667, 0.5, 0.5365], ["C", 0.3333, 0.8333, 0.5365], ["C", 0.1667, 1.0, 0.5365], ["C", 0.3333, 0.3333, 0.5365], ["C", 0.5, 0.6667, 0.5365], ["C", 0.5, 0.1667, 0.5365], ["C", 0.6667, 0.5, 0.5365], ["C", 0.8333, 0.8333, 0.5365], ["C", 0.6667, 1.0, 0.5365], ["C", 0.8333, 0.3333, 0.5365], ["C", 0.0, 0.6667, 0.5365], ["C", 0.0, 0.1667, 0.5365], ["Si", 0.1667, 0.5, 0.4946], ["Si", 0.3333, 0.8333, 0.4946], ["Si", 0.1667, 1.0, 0.4946], ["Si", 0.3333, 0.3333, 0.4946], ["Si", 0.5, 0.6667, 0.4946], ["Si", 0.5, 0.1667, 0.4946], ["Si", 0.6667, 0.5, 0.4946], ["Si", 0.8333, 0.8333, 0.4946], ["Si", 0.6667, 1.0, 0.4946], ["Si", 0.8333, 0.3333, 0.4946], ["Si", 0.0, 0.6667, 0.4946], ["Si", 0.0, 0.1667, 0.4946], ["C", 0.1667, 0.6667, 0.4807], ["C", 0.3333, 0.0, 0.4807], ["C", 0.1667, 0.1667, 0.4807], ["C", 0.3333, 0.5, 0.4807], ["C", 0.5, 0.8333, 0.4807], ["C", 0.5, 0.3333, 0.4807], ["C", 0.6667, 0.6667, 0.4807], ["C", 0.8333, 0.0, 0.4807], ["C", 0.6667, 0.1667, 0.4807], ["C", 0.8333, 0.5, 0.4807], ["C", 0.0, 0.8333, 0.4807], ["C", 0.0, 0.3333, 0.4807], ["Si", 0.1667, 0.6667, 0.439], ["Si", 0.3333, 0.0, 0.439], ["Si", 0.1667, 0.1667, 0.439], ["Si", 0.3333, 0.5, 0.439], ["Si", 0.5, 0.8333, 0.439], ["Si", 0.5, 0.3333, 0.439], ["Si", 0.6667, 0.6667, 0.439], ["Si", 0.8333, 0.0, 0.439], ["Si", 0.6667, 0.1667, 0.439], ["Si", 0.8333, 0.5, 0.439], ["Si", 0.0, 0.8333, 0.439], ["Si", 0.0, 0.3333, 0.439], ["C", 1.0, 0.5, 0.4252], ["C", 0.1667, 0.8333, 0.4252], ["C", 0.0, 0.0, 0.4252], ["C", 0.1667, 0.3333, 0.4252], ["C", 0.3333, 0.6667, 0.4252], ["C", 0.3333, 0.1667, 0.4252], ["C", 0.5, 0.5, 0.4252], ["C", 0.6667, 0.8333, 0.4252], ["C", 0.5, 1.0, 0.4252], ["C", 0.6667, 0.3333, 0.4252], ["C", 0.8333, 0.6667, 0.4252], ["C", 0.8333, 0.1667, 0.4252], ["Si", 1.0, 0.5, 0.3833], ["Si", 0.1667, 0.8333, 0.3833], ["Si", 0.0, 0.0, 0.3833], ["Si", 0.1667, 0.3333, 0.3833], ["Si", 0.3333, 0.6667, 0.3833], ["Si", 0.3333, 0.1667, 0.3833], ["Si", 0.5, 0.5, 0.3833], ["Si", 0.6667, 0.8333, 0.3833], ["Si", 0.5, 1.0, 0.3833], ["Si", 0.6667, 0.3333, 0.3833], ["Si", 0.8333, 0.6667, 0.3833], ["Si", 0.8333, 0.1667, 0.3833], ["C", 0.1667, 0.6667, 0.3693], ["C", 0.3333, 0.0, 0.3693], ["C", 0.1667, 0.1667, 0.3693], ["C", 0.3333, 0.5, 0.3693], ["C", 0.5, 0.8333, 0.3693], ["C", 0.5, 0.3333, 0.3693], ["C", 0.6667, 0.6667, 0.3693], ["C", 0.8333, 0.0, 0.3693], ["C", 0.6667, 0.1667, 0.3693], ["C", 0.8333, 0.5, 0.3693], ["C", 0.0, 0.8333, 0.3693], ["C", 0.0, 0.3333, 0.3693], ["H", 0.1667, 0.6667, 0.3457], ["H", 0.3333, 0.0, 0.3457], ["H", 0.1667, 0.1667, 0.3457], ["H", 0.3333, 0.5, 0.3457], ["H", 0.5, 0.8333, 0.3457], ["H", 0.5, 0.3333, 0.3457], ["H", 0.6667, 0.6667, 0.3457], ["H", 0.8333, 0.0, 0.3457], ["H", 0.6667, 0.1667, 0.3457], ["H", 0.8333, 0.5, 0.3457], ["H", 0.0, 0.8333, 0.3457], ["H", 0.0, 0.3333, 0.3457], ["Si", 0.0078, 0.5083, 0.9996], ["Si", 0.1726, 0.8399, 0.9994], ["Si", 0.9982, 0.0013, 0.0013], ["Si", 0.162, 0.3317, 0.9994], ["Si", 0.335, 0.6763, 0.9992], ["Si", 0.333, 0.1752, 0.9982], ["Si", 0.5005, 0.5043, 0.0015], ["Si", 0.6648, 0.8319, 0.0002], ["Si", 0.5012, 0.0046, 0.0004], ["Si", 0.663, 0.3407, 0.9998], ["Si", 0.8342, 0.665, 0.0014], ["Si", 0.8336, 0.1688, 0.0004], ["C", 0.1697, 0.6732, 0.0144], ["C", 0.3353, 0.0085, 0.0133], ["C", 0.1666, 0.1689, 0.014], ["C", 0.3301, 0.5034, 0.0119], ["C", 0.5019, 0.8374, 0.0143], ["C", 0.4974, 0.3362, 0.0145], ["C", 0.6687, 0.6685, 0.0147], ["C", 0.8304, 1.0, 0.0145], ["C", 0.6674, 0.1727, 0.0122], ["C", 0.8359, 0.4997, 0.0141], ["C", 0.002, 0.8352, 0.0127], ["C", 0.0003, 0.3376, 0.0136], ["Si", 0.1674, 0.6679, 0.0557], ["Si", 0.3334, 0.0018, 0.0552], ["Si", 0.1672, 0.1672, 0.0556], ["Si", 0.3319, 0.5004, 0.055], ["Si", 0.5002, 0.8338, 0.0557], ["Si", 0.4991, 0.3331, 0.0558], ["Si", 0.6672, 0.667, 0.056], ["Si", 0.8323, 0.9995, 0.0558], ["Si", 0.6668, 0.1678, 0.0552], ["Si", 0.8338, 0.4992, 0.0557], ["Si", 0.0008, 0.8336, 0.0554], ["Si", 0.0001, 0.3342, 0.0554], ["C", 0.1667, 0.5, 0.0695], ["C", 0.3333, 0.8333, 0.0695], ["C", 0.1667, 1.0, 0.0695], ["C", 0.3333, 0.3333, 0.0695], ["C", 0.5, 0.6667, 0.0695], ["C", 0.5, 0.1667, 0.0695], ["C", 0.6667, 0.5, 0.0695], ["C", 0.8333, 0.8333, 0.0695], ["C", 0.6667, 1.0, 0.0695], ["C", 0.8333, 0.3333, 0.0695], ["C", 0.0, 0.6667, 0.0695], ["C", 0.0, 0.1667, 0.0695], ["Si", 0.1667, 0.5, 0.1114], ["Si", 0.3333, 0.8333, 0.1114], ["Si", 0.1667, 1.0, 0.1114], ["Si", 0.3333, 0.3333, 0.1114], ["Si", 0.5, 0.6667, 0.1114], ["Si", 0.5, 0.1667, 0.1114], ["Si", 0.6667, 0.5, 0.1114], ["Si", 0.8333, 0.8333, 0.1114], ["Si", 0.6667, 1.0, 0.1114], ["Si", 0.8333, 0.3333, 0.1114], ["Si", 0.0, 0.6667, 0.1114], ["Si", 0.0, 0.1667, 0.1114], ["C", 0.1667, 0.6667, 0.1253], ["C", 0.3333, 0.0, 0.1253], ["C", 0.1667, 0.1667, 0.1253], ["C", 0.3333, 0.5, 0.1253], ["C", 0.5, 0.8333, 0.1253], ["C", 0.5, 0.3333, 0.1253], ["C", 0.6667, 0.6667, 0.1253], ["C", 0.8333, 0.0, 0.1253], ["C", 0.6667, 0.1667, 0.1253], ["C", 0.8333, 0.5, 0.1253], ["C", 0.0, 0.8333, 0.1253], ["C", 0.0, 0.3333, 0.1253], ["Si", 0.1667, 0.6667, 0.167], ["Si", 0.3333, 0.0, 0.167], ["Si", 0.1667, 0.1667, 0.167], ["Si", 0.3333, 0.5, 0.167], ["Si", 0.5, 0.8333, 0.167], ["Si", 0.5, 0.3333, 0.167], ["Si", 0.6667, 0.6667, 0.167], ["Si", 0.8333, 0.0, 0.167], ["Si", 0.6667, 0.1667, 0.167], ["Si", 0.8333, 0.5, 0.167], ["Si", 0.0, 0.8333, 0.167], ["Si", 0.0, 0.3333, 0.167], ["C", 1.0, 0.5, 0.1808], ["C", 0.1667, 0.8333, 0.1808], ["C", 0.0, 0.0, 0.1808], ["C", 0.1667, 0.3333, 0.1808], ["C", 0.3333, 0.6667, 0.1808], ["C", 0.3333, 0.1667, 0.1808], ["C", 0.5, 0.5, 0.1808], ["C", 0.6667, 0.8333, 0.1808], ["C", 0.5, 1.0, 0.1808], ["C", 0.6667, 0.3333, 0.1808], ["C", 0.8333, 0.6667, 0.1808], ["C", 0.8333, 0.1667, 0.1808], ["Si", 1.0, 0.5, 0.2227], ["Si", 0.1667, 0.8333, 0.2227], ["Si", 0.0, 0.0, 0.2227], ["Si", 0.1667, 0.3333, 0.2227], ["Si", 0.3333, 0.6667, 0.2227], ["Si", 0.3333, 0.1667, 0.2227], ["Si", 0.5, 0.5, 0.2227], ["Si", 0.6667, 0.8333, 0.2227], ["Si", 0.5, 1.0, 0.2227], ["Si", 0.6667, 0.3333, 0.2227], ["Si", 0.8333, 0.6667, 0.2227], ["Si", 0.8333, 0.1667, 0.2227], ["C", 0.1667, 0.6667, 0.2367], ["C", 0.3333, 0.0, 0.2367], ["C", 0.1667, 0.1667, 0.2367], ["C", 0.3333, 0.5, 0.2367], ["C", 0.5, 0.8333, 0.2367], ["C", 0.5, 0.3333, 0.2367], ["C", 0.6667, 0.6667, 0.2367], ["C", 0.8333, 0.0, 0.2367], ["C", 0.6667, 0.1667, 0.2367], ["C", 0.8333, 0.5, 0.2367], ["C", 0.0, 0.8333, 0.2367], ["C", 0.0, 0.3333, 0.2367], ["H", 0.1667, 0.6667, 0.2603], ["H", 0.3333, 0.0, 0.2603], ["H", 0.1667, 0.1667, 0.2603], ["H", 0.3333, 0.5, 0.2603], ["H", 0.5, 0.8333, 0.2603], ["H", 0.5, 0.3333, 0.2603], ["H", 0.6667, 0.6667, 0.2603], ["H", 0.8333, 0.0, 0.2603], ["H", 0.6667, 0.1667, 0.2603], ["H", 0.8333, 0.5, 0.2603], ["H", 0.0, 0.8333, 0.2603], ["H", 0.0, 0.3333, 0.2603], ["O", 0.7926, 0.1428, 0.6446], ["O", 0.5681, 0.525, 0.7463], ["O", 0.4406, 0.1861, 0.7265], ["Si", 0.1101, 0.4161, 0.7264], ["O", 0.516, 0.6461, 0.9243], ["O", 0.7159, 0.7669, 0.8502], ["Si", 0.7464, 0.4916, 0.6637], ["B", 0.8044, 0.3858, 0.8622], ["O", 0.0161, 0.4924, 0.7328], ["Si", 0.6465, 0.0505, 0.6652], ["Si", 0.6954, 0.8667, 0.7143], ["O", 0.8335, 0.6421, 0.9658], ["B", 0.6232, 0.7779, 0.9353], ["B", 0.484, 0.8646, 0.7453], ["O", 0.3425, 0.7099, 0.9631], ["O", 0.8305, 0.4477, 0.8346], ["O", 0.2958, 0.7425, 0.8645], ["B", 0.3269, 0.2419, 0.9333], ["Si", 0.5523, 0.4877, 0.7812], ["Si", 0.7442, 0.359, 0.8055], ["O", 0.3471, 0.1472, 0.6428], ["O", 0.8677, 0.4077, 0.7805], ["O", 0.6094, 0.6269, 0.8026], ["B", 0.4668, 0.5153, 0.9378], ["O", 0.9266, 0.8523, 0.9025], ["Si", 0.2342, 0.3113, 0.7717], ["O", 0.3703, 0.877, 0.9144], ["O", 0.1165, 0.2276, 0.798], ["O", 0.6251, 0.7679, 0.6411], ["O", 0.2023, 0.8498, 0.9632], ["O", 0.2447, 0.2059, 0.747], ["Si", 0.2717, 0.1253, 0.876], ["O", 0.1863, 0.4742, 0.6944], ["B", 0.9327, 0.1118, 0.7151], ["O", 0.3921, 0.3849, 0.9236], ["O", 0.005, 0.0049, 0.6427], ["O", 0.1478, 0.4636, 0.8576], ["O", 0.4507, 0.5978, 0.6772], ["O", 0.6508, 0.1908, 0.8161], ["O", 0.1317, 0.694, 0.6812], ["O", 0.4259, 0.929, 0.8093], ["O", 0.5133, 0.9827, 0.6416], ["O", 0.7522, 0.6028, 0.9156], ["O", 0.6445, 0.3651, 0.9642], ["O", 0.602, 0.491, 0.8527], ["Si", 0.1003, 0.0948, 0.8188], ["Si", 0.8573, 0.4423, 0.7459], ["B", 0.5659, 0.3615, 0.8649], ["O", 0.9973, 0.2454, 0.7261], ["O", 0.6527, 0.8127, 0.9645], ["O", 0.8511, 0.1631, 0.9644], ["Si", 0.5707, 0.026, 0.8282], ["O", 0.0196, 0.514, 0.6417], ["B", 0.2768, 0.0696, 0.6674], ["O", 0.2882, 0.9555, 0.6795], ["O", 0.1337, 0.3013, 0.963], ["O", 0.7221, 0.2927, 0.7339], ["O", 0.1803, 0.0989, 0.6814], ["O", 0.2604, 0.6387, 0.8111], ["O", 0.5542, 0.7963, 0.7351], ["O", 0.5179, 0.509, 0.6386], ["B", 0.0165, 0.5741, 0.6683], ["Si", 0.8635, 0.9646, 0.9011], ["O", 0.2051, 0.3644, 0.6441], ["O", 0.1562, 0.1312, 0.8531], ["Si", 0.0077, 0.5427, 0.9291], ["O", 0.162, 0.8063, 0.7901], ["O", 0.1941, 0.0349, 0.8026], ["O", 0.4894, 0.9942, 0.9643], ["O", 0.3053, 0.6405, 0.6409], ["B", 0.1951, 0.8243, 0.6673], ["O", 0.5386, 0.01, 0.7405], ["Si", 0.2852, 0.6106, 0.8452], ["O", 0.6284, 0.3965, 0.791], ["Si", 0.301, 0.784, 0.7929], ["O", 0.2593, 0.9938, 0.7548], ["O", 0.1478, 0.8268, 0.6394], ["O", 0.427, 0.2548, 0.8662], ["Si", 0.6945, 0.5815, 0.7215], ["O", 0.8859, 0.509, 0.682], ["O", 0.507, 0.5145, 0.9661], ["B", 0.315, 0.1294, 0.7428], ["O", 0.8282, 0.0022, 0.7314], ["O", 0.1052, 0.5054, 0.9075], ["O", 0.6811, 0.9662, 0.8226], ["O", 0.3317, 0.1958, 0.9618], ["O", 0.361, 0.7796, 0.7607], ["Si", 0.3484, 0.8567, 0.9494], ["O", 0.9715, 0.1206, 0.9168], ["Si", 0.9889, 0.1537, 0.9513], ["Si", 0.5751, 0.155, 0.7225], ["O", 0.254, 0.1414, 0.9116], ["O", 0.2153, 0.4324, 0.7536], ["O", 0.8249, 0.573, 0.7385], ["O", 0.7035, 0.8832, 0.9153], ["O", 0.6447, 0.4854, 0.691], ["O", 0.9932, 0.0146, 0.9655], ["O", 0.8557, 0.0236, 0.8689], ["O", 0.9552, 0.0834, 0.6868], ["Si", 0.5838, 0.6177, 0.8383], ["O", 0.4305, 0.6012, 0.8473], ["O", 0.6587, 0.9312, 0.6852], ["O", 0.2637, 0.9703, 0.8722], ["O", 0.8378, 0.4259, 0.929], ["O", 0.9311, 0.9718, 0.8179], ["O", 0.6723, 0.3358, 0.8753], ["Si", 0.7534, 0.5015, 0.9435], ["O", 0.6738, 0.351, 0.6421], ["O", 0.0434, 0.535, 0.9639], ["O", 0.0102, 0.6901, 0.9161], ["O", 0.5224, 0.0054, 0.8631], ["O", 0.8136, 0.6363, 0.6421], ["O", 0.61, 0.1446, 0.688], ["B", 0.0543, 0.4453, 0.8798], ["Si", 0.3652, 0.9008, 0.8789], ["B", 0.0491, 0.0662, 0.6701], ["O", 0.7398, 0.743, 0.7099], ["B", 0.5403, 0.6325, 0.6531], ["O", 0.9076, 0.3687, 0.8761], ["Si", 0.2824, 0.5132, 0.6649], ["B", 0.1997, 0.9451, 0.7821], ["O", 0.3845, 0.3888, 0.7894], ["Si", 0.7947, 0.932, 0.839], ["B", 0.8961, 0.7168, 0.9112]]}, "definitions": "The barrier for holes is the channel's valence edge less the insulator's, and that for electrons is the insulator's conduction edge less the channel's. By our own rule, the glass's valence edge passes over one filled level for every 20 anions, which in oxides usually puts it 0.2 to 0.7 eV under the highest, and with nitrogen can put it further. Its conduction edge passes over up to as many empty levels that are spread over fewer than ten atoms.", "run_times": ["r²SCAN and HSE06 on the channel's crystal (8 atoms): 8 s on 16 vCPUs (Intel Xeon).", "melt, quench and vibrations of the glass with PET-MAD, 6 runs (126 atoms): 2,717 to 3,313 s each on 4 vCPUs (AMD EPYC).", "r²SCAN relaxation of the glass in the DFT code, 6 runs (126 atoms): 132 to 753 s each on 16 vCPUs (AMD EPYC, Intel Xeon).", "levels of the glass in the DFT code, once with HSE06 and twice with dielectric-dependent PBE0, 6 runs (126 atoms): 256 to 640 s each on 16 vCPUs (AMD EPYC, Intel Xeon).", "melt and quench of the insulator on the channel with PET-MAD, 10 runs (292 atoms): 776 to 1,796 s each on 16 vCPUs (AMD EPYC, Intel Xeon).", "r²SCAN relaxation of the stack in the DFT code, 10 runs (388 atoms): 142 to 260 s each on 16 vCPUs (AMD EPYC, Intel Xeon)."]}